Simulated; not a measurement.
{"formula": "Zr3Fe7ZnAl", "space_group": "R3m", "property": "magnetic ground state among collinear orders", "method": {"name": "r²SCAN", "program": "dft", "known_error": "On metals of V to Ni other than oxides and halides in our tests, it told rightly whether a magnet has a net moment or is an antiferromagnet in 82 of 96, made strong magnets' net moments 14% too large on average, and gave moments to 13 of 22 that have no magnetic order. Its competing phases and elements may have used any of our builds. Put on one zero, their energies agreed within 0.13 meV per atom in nine of ten, but about one magnetic run in fifty ended in another state."}, "notes": ["The moments are spins alone, and a site's is that within a sphere whose radius is about 0.4 of its atom's shortest bond.", "A label such as Zr1 counts that element's sites, in the structure's order.", "r²SCAN puts the magnetic metals Cr, Fe and Co too low in energy beside many of their compounds, so one that has been made can seem unstable, most of all where that element is among its competing phases.", "Plain r²SCAN's moments in the antiferromagnetic metals that we tested were about right where the measured ones are large, but 1 to 2 μB too high where those are about 2 μB or less. Plain r²SCAN also gives moments, small or large, to many metals that have no magnetic order."], "caution": "Some of these results are doubtful; see the notes after them.", "values": {"magnetic_order": "antiferromagnetic", "kind_of_order_is_decided_in_this_method": true, "net_moment_μB_per_formula_unit": 0.0, "site_moments_μB": {"Zr1": [0.66, -0.66], "Zr2": [0.26, -0.26], "Zr3": [0.32, -0.32], "Fe1": [2.31, -2.31], "Fe2": [2.42, -2.42], "Fe3": [2.38, -2.38], "Al": [0.14, -0.14]}, "list_of_orders": [{"order": "the ground state's order (spins opposed in none of the Fe1–Fe3 pairs at 2.43 Å, none of the Fe1–Fe2 pairs at 2.45 Å and all of the Fe2–Fe3 pairs at 4.45 Å)", "energy_meV_per_magnetic_atom": -17.2}, {"order": "parallel spins on Fe1, Fe2 and Fe3 with Zr1, Zr2 and Zr3 opposed", "energy_meV_per_magnetic_atom": 0}, {"order": "spins opposed in all of the Fe1–Fe3 pairs at 2.43 Å, none of the Fe1–Fe2 pairs at 2.45 Å and all of the Fe2–Fe3 pairs at 4.45 Å", "energy_meV_per_magnetic_atom": 1.9}]}, "structure": {"cell": {"a": 4.948, "c": 24.411}, "sites": [["Zr", "3a", 0, 0, 0], ["Zr", "3a", 0, 0, 0.1263], ["Zr", "3a", 0, 0, 0.5066], ["Fe", "3a", 0, 0, 0.3143], ["Fe", "9b", 0.1659, 0.8341, 0.3961], ["Fe", "9b", 0.1674, 0.8326, 0.9004], ["Zn", "3a", 0, 0, 0.815], ["Al", "3a", 0, 0, 0.6285]], "relaxed_in": "r²SCAN", "starting_structure": "a calculated one, made by putting other elements into a structure from the Materials Project or the Crystallography Open Database and relaxing it with the learned potential PET-OMat"}, "ground_state": {"method": "r²SCAN", "program": "dft", "energy_above_hull_meV_per_atom": 60}, "notes_on_the_results": {"notes": ["By their coarse meshes of k-points, the list's energies can be several meV off.", "Spins are parallel out to 4.29 Å, and opposed in all of the Fe2–Fe3 pairs at 4.41 Å and in none at 4.88 Å. The spins form (001) layers 2.0 to 4.2 Å apart, three up and three down.", "This is the lowest state found from 33 collinear starts. The list's distances and energies, per Fe, are from rougher runs with fewer k-points, on the structure relaxed from parallel spins. With the two compared states relaxed and with the full k-points, this state lies 20 meV per Fe below the state whose large Fe spins are parallel. The list leaves out further states, from +17.1 up."]}}